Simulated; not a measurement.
{"formula": "Li6VCl8", "space_group": "Fm-3m", "property": "lattice thermal conductivity", "of": {"temperature_K": 600}, "method": {"name": "the phonons' Boltzmann equation with three-phonon, four-phonon and isotope scattering but none by spins, and wave-like tunnelling between branches, on forces from r²SCAN+U", "program": "The DFT code, phono3py 4.13 and FourPhonon 1.3, with our own scripts for the force constants", "known_error": "In our tests near 300 K, some in PBEsol, crystals that were too anharmonic for this method or had imaginary modes came out at 0.3 to 4 times the measured value."}, "notes": ["An element's sites are numbered in the order in which the structure lists them.", "Wavevectors q are in the reciprocal axes of the conventional cell.", "The remaining notes are on the crystal's structure and ground state.", "In our tests on five chlorides and bromides, the gap in r²SCAN with a U was up to 1.5 eV too narrow.", "r²SCAN+U can choose the wrong magnetic order, or give one to a crystal that really has none."], "caution": "Some of these results are doubtful; see the notes after them.", "structure": {"cell": {"a": 10.26}, "sites": [["Li", "24d", 0, 0.25, 0.25], ["V", "4a", 0, 0, 0], ["Cl", "8c", 0.25, 0.25, 0.25], ["Cl", "24e", 0.2429, 0, 0]], "relaxed_in": "r²SCAN+U (U = 1 eV on V)", "starting_structure": "a measured one from the Crystallography Open Database"}, "values": {"conductivity_W_per_m_K": null}, "ground_state": {"method": "r²SCAN+U", "program": "dft", "energy_above_hull_meV_per_atom": 0, "magnetic_order": "antiferromagnetic"}, "notes_on_the_results": {"notes": ["The conductivity isn't settled, since in displacements as large as thermal motion's at 600 K the cubic forces are 33.3% of the harmonic ones, and we trust force constants of the lattice at rest only up to 30%. The fitted force constants give no imaginary phonon.", "Its phonons' widths are on average 43.6% of their frequencies, counting none as over 100%, where we trust this perturbation theory only up to 8%. Without four-phonon scattering, whose calculated rates are unsure once they are so high, the mean width would be 12.6%. The solution itself came to 0.84 W/(m K), as a mean over directions. That and the figures below may be far off, and count as no values. In our tests, crystals that were too anharmonic mostly came out at 0.4 to 0.9 times their measured conductivities, but CuI at 4 times. The force constants were fitted to the forces in 20 randomly displaced supercells, with Born charges found by perturbation theory with PBEsol+U, on the crystal as relaxed in that, with a U of 2.4 eV on V.", "The forces are those of the antiferromagnetic state that was calculated, at 0 K. Its spins then have less symmetry than the crystal, so the fit averages the force constants over their domains, and misses the harmonic forces by 0.6%. Heat that the spins carry is left out, and so is their scattering of phonons. That scattering would lower the lattice's part, above all where the spins are disordered. In our test at 300 K, MnF₂, MnO and MnTe, and NiO and Fe₂O₃ with a U, came out at 0.7 to 1.4 times their measured conductivities, but Cr₂O₃ at 3.4 times.", "The heat capacity is 2.25 MJ/(m³ K). In displacements as large as classical thermal motion's, the cubic forces are 33% of the harmonic ones. The strongest bonds set that figure, which says little of a loosely held atom. Over all the modes, most of which carry little heat, the phonons' widths are on average 43.6% of their frequencies, and would be 12.6% without four-phonon scattering. Four-phonon collisions make 24% of the scattering of those that carry the heat.", "Half of the heat is carried by phonons below 55 cm⁻¹, and nine tenths below 149, in a spectrum that reaches 397. Half is carried by free paths of over 4.1 nm, in modes that hold 0.71% of the heat capacity. Half is carried by phonons that are faster than 2.8 km/s, and half by those that live longer than 1.2 ps. These medians follow whichever modes still carry the heat, so more scattering can raise them.", "By frequency, in steps of 25 cm⁻¹ from zero, the shares of the heat are 13, 34, 24, 9, 2, 8, 3, 1, 0 and 1%, with 5% above 250. By branch, counted from the lowest at each wavevector, the first 6 carry 18, 36, 26, 1, 1 and 0%, and the other 39 together 18%.", "These are the 8 modes with the largest shares of the heat on this mesh of 729 wavevectors, each with its number of equivalent wavevectors, its frequency, speed and lifetime, and their joint share: branch 3 at q = (1/9, 1/9, 1/9), ×8, 32 cm⁻¹, 5.0 km/s, 5.1 ps, 9.2%; branch 2 at q = (2/9, 2/9, 0), ×12, 32 cm⁻¹, 3.1 km/s, 6.2 ps, 5.0%; branch 2 at q = (2/9, 0, 0), ×6, 22 cm⁻¹, 3.0 km/s, 10 ps, 4.8%; branch 1 at q = (2/9, 0, 0), ×6, 22 cm⁻¹, 3.0 km/s, 10 ps, 4.8%; branch 2 at q = (4/9, 2/9, 0), ×24, 49 cm⁻¹, 2.9 km/s, 3.2 ps, 3.6%; branch 3 at q = (1/3, 1/9, 1/9), ×24, 57 cm⁻¹, 4.3 km/s, 1.1 ps, 3.3%; branch 3 at q = (2/9, 2/9, 0), ×12, 50 cm⁻¹, 4.5 km/s, 1.8 ps, 3.0%; branch 2 at q = (1/3, 1/9, 1/9), ×24, 36 cm⁻¹, 2.8 km/s, 2.1 ps, 2.5%. The modes nearest Γ also stand for the longer waves that the mesh misses, so their shares, and those of the lowest frequencies, depend on the mesh. The four-phonon rates are sampled at random, so the lifetime and share of a mode that is scattered mostly that way can be far off.", "It would be 22% higher without four-phonon scattering, the same with one isotope of each element, and the same by relaxation times, which treat every collision as resisting the flow. Tunnelling between modes gives 50% of it, or 0.42 W/(m K), which is left out of the shares of the heat above. Our own correction for the longest sound waves, which phono3py's mesh samples poorly, gives 6% of the conductivity. In grains of 100 nm, whose walls scatter every phonon, it is 0.80 W/(m K), or 95% as much. That includes 0.42 W/(m K) of tunnelling, which was calculated again with the walls' scattering added to the modes' widths. Of the heat in those grains, tunnelling aside, half is carried below 57 cm⁻¹ and nine tenths below 151, and the lowest three branches carry 78%. Tunnelling isn't calculated again for the mean values without four-phonon scattering and with one isotope of each element, but is held at 0.42 W/(m K).", "By the fitted force constants, the lowest optical mode at Γ is 111 cm⁻¹, with 100% of its kinetic energy on Cl (100% on Cl2); and the lowest mode of the waves that double the cell, at L, is 61 cm⁻¹, moving the atoms mostly across the wavevector, with 74% of its kinetic energy on Cl (61% on Cl2 and 14% on Cl1) and 21% on V. A mode can be low because its atoms are heavy, so these shares needn't show which atom is held most loosely.", "At 600 K its phonons are strongly damped. Heat then also shifts their frequencies, which is left out, and can change the value by a third or more.", "A separate calculation of its harmonic spectrum, by frozen waves, found no imaginary mode at its own wavevectors.", "The remaining notes are on the crystal's structure and ground state.", "The spins lie 7.3 Å or more apart and hardly couple, so they would be paramagnetic at all but the lowest temperatures."]}, "run_times": {"this_property": ["Drawing of randomly displaced supercells: 2 s on 4 vCPUs (AMD EPYC).", "r²SCAN+U single point, 24 runs (spin-polarised): from 13 s (90 atoms, 2 k-points) to 95 s (150 atoms, 6 k-points) on 16 vCPUs (AMD EPYC), summing to 14 min.", "PBEsol+U single point (30 atoms, 36 k-points, spin-polarised): 15 s on 4 vCPUs (AMD EPYC).", "PBEsol+U single point (30 atoms, 72 k-points, spin-polarised): 15 s on 16 vCPUs (AMD EPYC).", "PBEsol+U relaxation (30 atoms, 36 k-points, spin-polarised, 5 steps): 10 s on 16 vCPUs (AMD EPYC).", "PBEsol+U single point with band energies, 2 runs (30 atoms, 72 k-points, spin-polarised): 8 s (bands at 3 k-points) and 43 s (bands at 29 k-points) on 16 vCPUs (AMD EPYC).", "PBEsol+U DFPT permittivity and Born charges with their ground state (30 atoms, 36 k-points, further k-points of its own for the field's response, spin-polarised): 40 s on 16 vCPUs (AMD EPYC).", "phono3py and FourPhonon, phonon Boltzmann transport with three-phonon scattering and randomly sampled four-phonon processes, after a fit of force constants to given forces (15 atoms, 729 three-phonon q-points): 2.0 min on 16 vCPUs (AMD EPYC).", "Together these used 4.8 vCPU-hours."]}}